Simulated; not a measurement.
{"formula": "RbAg2AsCl8", "space_group": "P-1", "property": "band gap", "method": {"name": "HSE06, without phonons or spin–orbit coupling, but for the values that name the coupling", "program": "dft", "known_error": "In our tests on 80 compounds of Cu or Ag, HSE06 missed the measured gap by 0.35 eV on average, and was usually too narrow."}, "notes": ["HSE06's band edges were sought on its k-mesh, at points where the ground state's bands lie at or near their edges, and where its own levels pointed to a narrower gap. So a place that symmetry doesn't fix is usually taken from those bands, and is only rough.", "The change that spin–orbit coupling makes to the gap is from HSE06 made self-consistent with it.", "Coordinates of k are in the reciprocal axes of the conventional cell.", "The remaining notes are on the crystal's structure and ground state.", "r²SCAN+rVV10 puts Cu's and Ag's filled d levels too high, so such a compound's gap is typically 1 to 2 eV too narrow, and can close."], "caution": "The crystal's structure or ground state is in some doubt; see the notes after the results.", "values": {"band_gap_eV": 0.16, "gap_type": "indirect", "valence_top_at": "near k = (0.1, −0.51, 0.17)", "conduction_bottom_at": "near k = (0.3, 0.02, 0.04)", "least_direct_gap_eV": 0.37, "least_direct_gap_at": "near k = (0.19, 0.14, 0.22)", "band_gap_with_spin_orbit_eV": 0.16, "least_direct_gap_with_spin_orbit_eV": 0.37}, "structure": {"cell": {"a": 6.221, "b": 8.135, "c": 6.548, "alpha": 95.71, "beta": 97.46, "gamma": 110.28}, "sites": [["Rb", "1a", 0, 0, 0], ["Ag", "2i", 0.2979, 0.7673, 0.386], ["As", "1e", 0.5, 0.5, 0], ["Cl", "2i", 0.1327, 0.3566, 0.7742], ["Cl", "2i", 0.2681, 0.051, 0.4914], ["Cl", "2i", 0.2916, 0.4637, 0.2919], ["Cl", "2i", 0.4446, 0.7754, -0.0367]], "relaxed_in": "r²SCAN+rVV10", "starting_structure": "a calculated one from the Alexandria database"}, "ground_state": {"method": "r²SCAN+rVV10", "program": "dft", "energy_above_hull_meV_per_atom": 96, "band_gap_eV": 0.0, "magnetic_order": "none"}, "notes_on_the_results": {"notes": ["The remaining notes are on the crystal's structure and ground state.", "The crystal's relaxation moved far from the starting structure."]}, "run_times": {"this_property": ["HSE06 single point with band energies, 10 runs (12 atoms): from 17 s (48 k-points, bands at 15 k-points) to 64 s (36 k-points, bands at 15 k-points) on 16 vCPUs, summing to 6.8 min.", "HSE06 single point, 3 runs (12 atoms): from 12 s (12 k-points) to 40 s (48 k-points) on 16 vCPUs (Intel Xeon), summing to 79 s.", "r²SCAN+SOC single point with band energies (12 atoms, 96 k-points, with a search for the band edges over many further k-points): 38 s on 16 vCPUs (Intel Xeon).", "HSE06+SOC single point with band energies, 3 runs (12 atoms, 36 k-points): from 5.1 min (bands at 5 k-points) to 5.8 min (bands at 15 k-points) on 32 vCPUs (Intel Xeon), summing to 17 min.", "r²SCAN single point (12 atoms, 36 k-points): 6 s on 4 vCPUs (AMD EPYC).", "r²SCAN single point (12 atoms, 288 k-points): 37 s on 16 vCPUs (Intel Xeon).", "r²SCAN single point with band energies, 3 runs (12 atoms, 144 k-points): from 19 s (bands at 60 k-points) to 33 s (bands at 429 k-points) on 16 vCPUs (Intel Xeon), summing to 72 s.", "Together these used 12 vCPU-hours."]}}